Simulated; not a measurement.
{"material": "amorphous Cu₆₈N₃₂", "nominal_atomic_percent": {"Cu": 68.0, "N": 32.0}, "how_its_cells_were_made": "The learned potential PET-MAD-S 1.6 cooled 6 melts of about 100 atoms (starting temperature 1800 to 2300 K) at 40 to 50 K/ps, with its pressure corrected to DFT's, to 45% of their starting temperature, and then to 300 K in a few ps. VASP, in r²SCAN at one k-point, without spin, then relaxed each glass's atoms and volume at 0 K. Springs keep nitrogen atoms from pairing while a cell is hot, so a real melt might lose that nitrogen as gas. So fast a quench leaves more disorder than a real glass has, and the composition may really crystallise or unmix.", "cell": "Number 2 of 6. One cell's values scatter about the glass's.", "atoms_in_the_cell": {"Cu": 68, "N": 32}, "structure": {"method": "A learned potential's quench, relaxed in r²SCAN by VASP.", "cubic_cell_side_angstrom": 10.969, "positions_angstrom": {"Cu": [[1.04, 2.36, 2.86], [6.37, 8.05, 7.41], [8.66, 10.57, 0.28], [1.45, 6.48, 10.39], [3.34, 0.8, 2.62], [5.57, 2.56, 0.99], [7.0, 10.83, 9.02], [4.47, 3.97, 2.89], [1.33, 3.46, 9.37], [5.29, 4.92, 6.04], [7.34, 0.9, 5.41], [2.34, 1.71, 7.08], [9.64, 7.38, 7.37], [4.16, 9.09, 2.67], [6.88, 2.24, 7.64], [2.86, 8.44, 0.51], [8.19, 8.24, 1.69], [0.95, 6.75, 5.2], [7.63, 4.74, 7.57], [6.24, 10.06, 1.5], [2.75, 0.59, 9.35], [0.47, 0.12, 2.08], [5.78, 8.49, 4.57], [1.1, 8.62, 6.94], [0.31, 4.68, 3.8], [10.14, 6.66, 0.48], [3.25, 10.06, 6.91], [10.59, 10.8, 7.03], [4.13, 7.41, 6.28], [4.34, 3.09, 8.03], [5.35, 0.44, 6.93], [7.24, 6.53, 5.1], [1.08, 10.17, 10.69], [0.89, 1.01, 5.05], [10.85, 8.81, 3.96], [2.07, 9.95, 4.14], [0.31, 3.26, 6.02], [10.56, 8.82, 1.4], [8.8, 0.03, 3.11], [9.45, 5.16, 5.54], [6.91, 3.26, 4.3], [3.99, 8.71, 9.18], [10.46, 2.11, 8.13], [4.51, 10.83, 4.61], [5.55, 7.38, 1.23], [6.23, 1.0, 3.0], [8.41, 8.77, 4.44], [7.85, 2.65, 1.97], [6.5, 8.48, 10.07], [9.47, 1.79, 4.9], [5.44, 5.75, 8.42], [3.78, 5.71, 1.16], [1.04, 5.2, 7.4], [8.56, 2.92, 10.32], [10.66, 1.36, 10.58], [8.68, 4.99, 2.93], [10.85, 8.58, 9.24], [4.03, 10.84, 0.38], [2.75, 6.67, 8.26], [4.34, 6.69, 3.44], [7.4, 5.4, 0.41], [10.47, 3.97, 0.61], [8.35, 9.72, 7.0], [3.64, 3.04, 10.39], [4.33, 2.35, 5.48], [6.27, 3.67, 9.68], [2.16, 3.89, 1.32], [9.95, 4.49, 8.6]], "N": [[6.96, 10.18, 10.74], [5.1, 3.72, 4.56], [7.31, 8.34, 5.83], [7.11, 3.51, 0.39], [10.66, 1.54, 6.36], [2.97, 8.32, 7.44], [7.88, 4.89, 4.55], [4.89, 0.95, 1.61], [0.4, 5.06, 5.61], [7.99, 1.67, 3.68], [3.72, 7.44, 1.82], [0.45, 7.97, 10.91], [5.22, 6.55, 5.04], [5.94, 4.0, 7.77], [5.68, 10.01, 3.39], [9.19, 5.65, 7.41], [9.21, 5.28, 1.21], [7.2, 0.38, 7.25], [0.54, 3.99, 2.15], [2.82, 2.37, 8.82], [9.35, 9.2, 2.88], [3.65, 0.7, 6.09], [10.25, 9.09, 7.54], [1.86, 5.28, 9.06], [7.22, 7.27, 0.46], [4.0, 3.87, 1.05], [5.42, 7.51, 8.91], [1.67, 0.68, 3.39], [2.9, 9.89, 10.18], [10.38, 3.05, 9.79], [1.39, 8.47, 4.98], [10.47, 10.77, 0.55]]}}, "density": {"method": "The volume that VASP's r²SCAN gave after the learned potential's quench.", "known_error": "Against 31 measured amorphous metals it was 3% high on average, and its root-mean-square error in a change was 9%.", "g_per_cm3": 6.0}, "resistivity": {"method": "Calculated by the Kubo–Greenwood formula, in r²SCAN without spin, by our plane-wave PAW DFT code, at 500 eV on a shifted 3×3×3 mesh. The formula's delta function is broadened to a half-width of 0.1 eV at 1/e of its height. The conductivity is averaged over the axes. The structure is VASP's relaxed one, with no thermal motion, so the temperature enters only by the Fermi function. Spin–orbit coupling, localisation beyond the cell, and a real sample's impurities, voids and surfaces are left out.", "known_error": "It narrowly missed our bar on 93 measured amorphous metals with under 40% of Mn, Fe and Co. It was about 10% low on average, and the root-mean-square error of the logarithm was 26% (32% among films), against 53% for one constant. By a split made afterwards, the 71 that are based on transition metals give 21% against 28%, with 83% of clearly different pairs in the right order, where our bar is 85%. All ten that measure over 300 µΩ cm came out at 0.4 to 0.7 of that. Only one of the 93 held nitrogen, and none was a boride or phosphide of an early transition metal.", "at_300_k_microohm_cm": 381.0, "at_other_broadenings_microohm_cm": {"0.05 eV": 397.0, "0.2 eV": 368.0, "0.4 eV": 385.0}, "notes_on_the_results": {"cautions": ["The ten checked alloys that were calculated at over 200 µΩ cm came out at 0.5 to 1.4 of their measured values, and mostly too low."]}}, "density_of_states": {"method": "Our sums over the same levels, in r²SCAN without spin, by our plane-wave PAW DFT code, each broadened by exp(−x²/s²) with s = 0.15 eV, and counting both spins.", "known_error": "It wasn't checked against measurements. A measured Sommerfeld coefficient is larger than the bare one, by the electrons' coupling to vibrations and spins.", "at_the_fermi_level_per_ev_and_atom": 0.5}, "run_times": ["r²SCAN ground state and Kubo–Greenwood sums in our DFT code (100 atoms): 175 s on 16 vCPUs (AMD EPYC)."]}